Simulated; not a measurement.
{"formula": "SrIn2P2", "space_group": "P6_3/mmc", "property": "point defect", "of": {"defect": "In vacancy"}, "method": {"name": "r²SCAN+rVV10 supercell at one k-point, searched from several starting structures in PBEsol, corrected for its size, and set against HSE06's band edges", "program": "VASP 6.6.1, with our DFT code for the band edges and the permittivity, and pydefect 0.10.1 for the correction", "known_error": "This sort of defect wasn't checked systematically, but donors' levels deeper than 0.1 eV were 0.4 eV from measured ones on average, and anion vacancies' 0.6 eV; formation energies were 0.5 eV off for Schottky and Frenkel pairs, nearly all in halides, and a like calculation of neutral oxygen vacancies was 0.8 eV off."}, "notes": ["Charges from +3 to −3 were calculated, in a supercell of 70 atoms whose images lie 10.9 Å apart. There, at one mean-value k-point, away from Γ, VASP relaxed 26 defect structures with PBEsol, and then, with r²SCAN+rVV10, the best at each charge that the defect held. A relaxation stops, often at its first step in the second functional, once it is predicted to gain under 4 meV more in the first or 8 meV in the second, and that gain is counted. One that runs out of steps may have up to 50 meV left. The size correction (after Kumagai and Oba) uses a static permittivity of 14.6 to 17.9 by axis.", "Two or more of the vacancy's holes can bond the anions around it in many ways, and the search began from few of those. In our tests on cations' vacancies a wider one lowered some states by over 1 eV, and changed the stable charges of 25 of 38, mostly by adding a positive one low in the gap. So at the charges that hold that many holes the energy may be too high, and a stable charge or a level may be missing or wrong. Whether a charge more positive than −2 is stable isn't known, since that turns on an energy that this method can't give.", "Only the nearest neighbours are listed, so longer bonds may be left out."], "caution": "The crystal's structure or ground state is in some doubt; see the notes after the results.", "values": {"host_band_gap_eV": 1.02, "stable_charges": null, "transition_levels": [{"charges": "-2/-3", "above_valence_band_eV": null, "below_conduction_band_eV": null}], "formation_energy_with_fermi_level_at_valence_band_top_eV": {"-2": null, "-3": 3.23}, "formation_energy_with_fermi_level_in_mid_gap_eV": 1.71, "growth_for_these_energies": {"favours_the_defect": "most", "chemical_potentials_from_elements_at_0_K_eV": {"In": -0.49}, "in_equilibrium_with": ["solid Sr₃In₂P₄ from the Materials Project", "solid SrP₃ from the Materials Project"]}, "opposite_growth": {"chemical_potentials_from_elements_at_0_K_eV": {"In": 0.0}, "in_equilibrium_with": ["elemental In"], "adds_to_formation_energy_eV": 0.49}}, "structure": {"cell": {"a": 4.105, "c": 17.855}, "sites": [["Sr", "2a", 0, 0, 0], ["In", "4f", "1/3", "2/3", 0.1722], ["P", "4f", "1/3", "2/3", 0.6087]], "relaxed_in": "r²SCAN+rVV10", "starting_structure": "a measured one from the Crystallography Open Database"}, "ground_state": {"method": "r²SCAN+rVV10", "program": "our DFT code", "energy_above_hull_meV_per_atom": 0, "magnetic_order": "none"}, "notes_on_the_results": {"notes": ["Aligned by the mean electrostatic potential, HSE06's valence-band top lies 0.17 eV below r²SCAN+rVV10's, and its conduction-band bottom 0.07 eV above r²SCAN+rVV10's, whose gap is 0.78 eV with the supercell's settings. Unless it is said below, a deep level stays put while those edges move, so its depth changes by that edge's shift.", "The level (−2/−3) isn't settled: at a charge of −2, its hole might trap itself in so polar a crystal, and no distortion that would trap it was calculated. Whatever that state's energy, the charges −1 and −3 cross 0.26 eV above the valence-band top and 0.76 eV below the conduction-band bottom. It isn't known whether the defect can turn positive.", "At a charge of −1, one In atom nearby moves 3.0 Å, into the empty site (so that the vacancy is then on that atom's site), and then has 3 P at 2.52 Å. At a charge of −3, one In atom nearby moves 2.1 Å, into the empty site (so that the vacancy is then on that atom's site), and then has 3 P at 2.96 to 2.98 Å.", "At a charge of +1 it or the atoms near it can rearrange, but the best such structure that was found misses being stable by 0.46 eV where it comes nearest: one P atom nearby moves 2.6 Å, into the empty site, and then has 2 P at 2.26 to 2.29 Å.", "These further numbers aren't settled. A state at a charge of −2 isn't counted, since a carrier might trap itself more deeply. If it is counted, then by r²SCAN+rVV10's own states, at +3, +2, +1, 0, −1, −2 and −3, (−1/−2) lies 0.13 eV above the valence-band top, and (−2/−3) lies 0.39 eV above the valence-band top.", "These numbers aren't settled, and are only for information. The charges that came out stable are 0, −1 and −3. With the Fermi level at the valence-band top, the formation energy came out at 4.20 eV at a charge of +3, 3.61 eV at +2, 3.16 eV at +1, 2.70 eV at 0, 2.71 eV at −1 and 3.14 eV or less at −2. A bound isn't a run's energy, but that of the next charge with a weakly bound carrier added. Counted from the valence-band top, the runs put the level (0/−1) at 0.01 eV and the level (−1/−3) at 0.26 eV.", "The remaining notes are on the crystal's structure and ground state.", "Learned potentials relaxed some other structures of this formula and put them higher, and DFT didn't calculate them, so one may still be lower.", "At its size, the gap in r²SCAN+rVV10 is typically 20 to 40% too narrow, by our tests, and can be under half the real one."]}, "run_times": {"this_property": ["Our DFT code, r²SCAN single point, 2 runs (10 atoms): 7 s (72 k-points) and 9 s (243 k-points) on 4 vCPUs (AMD EPYC).", "Our DFT code, r²SCAN single point with band energies, 3 runs (10 atoms): from 9 s (128 k-points, bands at 13 k-points) to 19 s (128 k-points, bands at 66 k-points) on 4 vCPUs (AMD EPYC), summing to 38 s.", "Our DFT code, HSE06 single point with band energies (10 atoms, 98 k-points, bands at 1 k-point): 42 s on 16 vCPUs (AMD EPYC).", "Our DFT code, r²SCAN DFPT Γ-point phonons, permittivity and Born charges with their ground state (10 atoms, 128 k-points, further k-points of its own for the field's response): 60 s on 16 vCPUs (AMD EPYC).", "pydefect, finite-size charge corrections, 39 runs: 2 to 4 s each on 4 vCPUs, summing to 1.8 min.", "Its runs, timed or not, include those on the perfect crystal, and any on an element, but not those behind its hull of competing phases."]}}